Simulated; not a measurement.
{"formula": "Ag6TaVSe8", "space_group": "P-4m2", "property": "large polarons", "method": {"name": "r²SCAN+rVV10, by Fröhlich's model and Feynman's solution of it, from the band masses, the Born charges and the vibrations at Γ, with the response to a field in r²SCAN", "program": "dft", "known_error": "In our tests on six simple semiconductors and halides, the electrons' coupling lay within 20% of the value that follows from measurements in five (listed by Devreese, arXiv:cond-mat/0004497) and was half of it in CuCl (whose measured phonon we took from memory), and holes, edges of d or f bands and compounds of Pb, Bi or Po weren't tested."}, "notes": ["Spin–orbit coupling is left out. Where an edge is made of the levels of Ta or Se, other than s levels, it can change that carrier's mass severalfold, and the other values change with the mass.", "Masses are in electron masses, at the polar phonons' energy from each band edge, and α is the Fröhlich coupling. The model leaves out short-range forces, which can trap a carrier whatever its α.", "The remaining notes are on the crystal's structure and ground state.", "r²SCAN+rVV10 puts Cu's and Ag's filled d levels too high, so such a compound's gap is typically 0.6 to 1.1 eV too narrow, and can close."], "caution": "Some of these results are doubtful; see the notes after them.", "values": {"electron_frohlich_coupling": null, "electron_polaron_binding_meV": null, "electron_polaron_mass_m_e": null, "hole_frohlich_coupling": 0.311, "hole_polaron_binding_meV": 6.2, "hole_polaron_mass_m_e": 0.71, "mean_longitudinal_polar_phonon_meV": 20}, "structure": {"cell": {"a": 8.651, "c": 6.121}, "sites": [["Ag", "1a", 0, 0, 0], ["Ag", "1b", 0.5, 0.5, 0], ["Ag", "4i", 0.2489, 0.2489, 0.5], ["Ta", "1c", 0.5, 0.5, 0.5], ["V", "1d", 0, 0, 0.5], ["Se", "4j", 0.2249, 0, 0.2743], ["Se", "4k", 0.2661, 0.5, 0.2669]], "relaxed_in": "r²SCAN+rVV10", "starting_structure": "a guess, made by putting other elements into another crystal's structure, and relaxing or resizing it with learned potentials"}, "ground_state": {"method": "r²SCAN+rVV10", "program": "dft", "energy_above_hull_meV_per_atom": 44, "magnetic_order": "none"}, "notes_on_the_results": {"notes": ["ε∞ is 5.68 and ε₀ is 6.15, and 1/ε∞ − 1/ε₀, as a mean over directions, is 0.0135. The longitudinal polar modes that screen most lie between 12 and 39 meV. One mean stands for them only roughly.", "Electrons: the conductivity mass is 2.1, and α uses ⟨√m⟩² = 2.1, over 2 bands. Summed over the polar modes, α is 0.53, and with a mean phonon of 20 meV the length √(ħ/2mω) is 9.6 Å. The polaron is bound by 10.6 meV, and its mass is 2.3. By direction and band, the masses run from about 1.2 to 4.9 or more, so one mass stands for them only roughly. None of these numbers for the electrons counts as a value, since in r²SCAN+rVV10 another valley, or a flat stretch of the band, lies within 0.05 eV of their edge, and the model leaves that out.", "Holes: the conductivity mass is 0.67, and α uses ⟨√m⟩² = 0.72, over 3 bands. Summed over the polar modes, α is 0.31, and with a mean phonon of 20 meV the length √(ħ/2mω) is 16.4 Å. The polaron is bound by 6.2 meV, and its mass is 0.71. By direction and band, the masses run from about 0.44 to 3.0 or more, so one mass stands for them only roughly.", "The lowest vibration at Γ, at 13 cm⁻¹, is too near zero to tell whether the crystal would distort.", "With so narrow a calculated gap, ε∞ and a light band's mass can be far off, and the polarons' values with them."]}, "run_times": {"this_property": ["r²SCAN+rVV10 finite-difference Γ-point phonons with their ground state (16 atoms, 54 k-points): 2.9 min on 16 vCPUs (AMD EPYC).", "r²SCAN DFPT permittivity and Born charges with their ground state (16 atoms, 54 k-points, further k-points of its own for the field's response): 39 s on 16 vCPUs (AMD EPYC).", "r²SCAN+rVV10 single point with band energies, 2 runs (16 atoms, 54 k-points, bands at 49 k-points): 27 s each on 16 vCPUs (AMD EPYC).", "r²SCAN+rVV10 single point with band energies, 2 runs (16 atoms, 54 k-points, bands at 4 k-points): 23 to 25 s each on 4 vCPUs (AMD EPYC).", "Together these used 74 vCPU-minutes."]}}